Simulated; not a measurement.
{"property": "binding of a point defect to a dislocation", "host": "ZnS", "host_structure": "zinc-blende", "dislocation": "perfect screw dislocation", "burgers_vector": "1/2⟨110⟩, 3.81 Å long", "line": "⟨110⟩", "form": "shuffle set, in the middle of a six-membered ring (rings as seen along the line)", "defect": "P in place of S", "series": ["Substitutes for S, and its vacancy, at the perfect screw dislocation (shuffle set) in ZnS, by defect", "P in place of S at the dislocations of ZnS, by dislocation"], "definition": "The defect's energy in the perfect crystal less that at its best place found at the core, each over the same cell without it, so that a positive value means attraction. The defect is defined by the atoms added and removed, and may take any shape. The main value has the Fermi level at the middle of each method's own gap, and on each side the charge that HSE06 makes stable there, among those found. The cores' own bands keep their filling.", "cell": "A periodic cell of 576 atoms, 15.2 Å long along the line, has two straight dislocations of opposite sign. Each lies 19 Å from the nearest other, and the cell was strained to cancel its mean stress, except along the line. They were begun undissociated, and the cell is too small for widely split partials. One dislocation takes the defect.", "method": "Plane-wave PAW DFT in our DFT code, at 0 K, with no vibrations or spin–orbit coupling. Every run has a cutoff of 330 eV (the middle of its fade, and below the program's default for many elements) and Gaussian smearing of 0.01 eV. r²SCAN relaxed the structures, at its own lattice. The values in HSE06 and a dielectric-dependent r²SCAN hybrid (18.4% exact exchange, which is 1/ε∞ in r²SCAN) are single points on those. Each supercell's energy follows our DFT code's search for lower electronic states, magnetic ones included. The reference is a perfect supercell of 576 atoms with the same length along the line. Forces are under 0.02 eV/Å, at the k-point (¼, ¼, ¼). Charged cells have Kumagai and Oba's correction, with r²SCAN's static permittivity (a mean of 8.5), and the two cells are aligned by the potential at the atoms farthest from the cores. A charge counts only where our own test finds its carriers bound to the defect, and not spread through the cell or along a core. A carrier that only a hybrid's own relaxation would trap is missed.", "search": "At the core the learned potential PET-MAD made 56 relaxations, from unlike sites and from random leaps. At each charge of the main search another learned potential relaxed 36 starts. DFT relaxed 33 structures: the lowest of those and some sites picked for their strain or bonding, and at other charges its own lowest and some with a bond opened. The perfect crystal was searched likewise, with 9 in DFT. At the charge +1 in the perfect crystal, r²SCAN's lowest state is a triplet, but the energy in HSE06 is that of another structure (1 S + 3 Zn at 2.25–2.34 Å), which in r²SCAN has no net spin and lies 0.12 eV higher.", "known_errors": "This kind of calculation missed its small check against measurements. In Si, r²SCAN binds neutral O 44% and neutral B 90% more strongly than measured, and neutral Au 53% more weakly, though measurements average over sites. A weaker check of sites, mostly against images of nitride alloys, passed with 9 of 10: in eight cases in GaN, AlN and diamond (four from one experiment) r²SCAN puts the solute on the observed side of the core, as its size alone would, and in GaN it picks the dislocation that gathers more Al, but not the one that gathers more Mg. Binding energies in other hosts, and the charge levels, are unchecked. In 15 repeats, a cell with 1.8 times the atoms changed r²SCAN's binding by 0.025 eV (3%) on average, and by up to 0.08 eV (20%) for a charged dopant in GaAs. In 5, a longer line changed it by 0.016 eV (1%) on average. In 29 random cases, two searches from different seeds, one twice as wide and neither with exchanges of atoms, gave main values within 0.05 eV in 25. For a vacancy and an interstitial in SiC they differed by 0.6 and 0.7 eV (19 and 66%). In 6 cases the energy at some charge differed by over 0.1 eV, so the other charges and the levels are less sure. On 67 bindings in 14 semiconductors, r²SCAN in VASP differed by 0.024 eV (2%) on average, and at most by 0.18 eV (43%), for Cu in InP. That leaves out five in which VASP ended in another spin state, and those in which it gave no value. In 58 tests of r²SCAN, PBEsol and RPBE on small cells, these settings gave forces within 0.5% of those at 600 eV with the default cores.", "charge": {"at_the_core": -1, "in_the_perfect_crystal": -1}, "binding_energy_eV": {"r²SCAN": 0.15, "HSE06": 0.13, "dielectric-dependent r²SCAN hybrid": 0.15}, "agreement": "All find attraction. They span 0.02 eV, or 14% of their mean size.", "by_charge": {"+3": {"r²SCAN at the core": "2 S + 2 Zn at 2.16–2.39 Å, 0.0 μB", "r²SCAN in the perfect crystal": "leaves holes in a band"}, "+2": {"r²SCAN at the core": "1 S + 2 Zn at 2.11–2.43 Å, 1.0 μB, and metastable, as freeing carriers to a band gains 0.08 eV", "r²SCAN in the perfect crystal": "not calculated"}, "+1": {"r²SCAN at the core": "1 S + 3 Zn at 2.20–2.44 Å, 0.0 μB", "r²SCAN in the perfect crystal": "4 Zn at 2.31–2.39 Å, 2.0 μB", "binding_eV": {"r²SCAN": 1.37, "HSE06": 1.5}}, "0": {"r²SCAN at the core": "4 Zn at 2.33–2.42 Å, 1.0 μB", "r²SCAN in the perfect crystal": "4 Zn at 2.31–2.34 Å, 1.0 μB", "binding_eV": {"r²SCAN": 0.44, "HSE06": 0.55}}, "−1": {"r²SCAN at the core": "4 Zn at 2.23–2.30 Å, 0.0 μB", "r²SCAN in the perfect crystal": "4 Zn at 2.26 Å, 0.0 μB", "binding_eV": {"r²SCAN": 0.15, "HSE06": 0.13}}}, "charge_levels": {"about": "Transitions between the charges that count, in eV above the perfect crystal's valence edge, so with no shallow, hydrogen-like ones. HSE06 has only the charges that r²SCAN makes stable, or nearly so, in or near its gap, at the core or in the crystal. The core's are given only within the window in which the clean core stays neutral, as judged by the clean array's bands and by opening a bond to trap two carriers. Here it's narrowed by a deeper trap, which separate runs found by relaxing a guest's charged form without the guest.", "r²SCAN": {"crystal's_gap": 2.71, "in_the_perfect_crystal": {"0/−1": 0.46}, "window": [0.12, 2.52], "at_the_core": {"+1/−1": 0.82}, "binding_eV_with_the_Fermi_level_at_the_window's_ends": [1.22, 0.15]}, "HSE06": {"crystal's_gap": 3.38, "in_the_perfect_crystal": {"+1/0": 0.56, "0/−1": 0.8}, "window": [0.43, 3.19], "at_the_core": {"+3/+1": 0.58, "+1/−1": 1.37}, "binding_eV_with_the_Fermi_level_at_the_window's_ends": [1.8, 0.13]}}, "by_place": {"about": "r²SCAN's binding at each unlike place that it relaxed, with the charge −1 there and in the perfect crystal.", "columns": ["x from the core's middle (Å)", "y", "the clean site's volume (% over the crystal's)", "nearest atoms", "binding (eV)"], "rows": [[0.1, 4.6, 0.6, "4 Zn at 2.23–2.30 Å", 0.15], [-0.7, -1.6, 0.5, "4 Zn at 2.22–2.37 Å", 0.14], [1.2, 1.3, 0.3, "4 Zn at 2.23–2.36 Å", 0.12], [2.5, -1.7, -2.6, "4 Zn at 2.27–2.29 Å", 0.05], [-2.1, 1.5, 1.0, "4 Zn at 2.29 Å", 0.04], [0.4, -4.7, 0.7, "4 Zn at 2.25–2.30 Å", 0.03], [-10.9, 7.6, 0.0, "4 Zn at 2.26–2.27 Å", 0.0, "between the dislocations"]]}, "structures_in_r²SCAN": {"about": "Of the main states. Atoms are given in Å from the guest, with z along the line, and at the core y normal to {111}. The crystal's nearest neighbours are 2.33 Å apart. A Löwdin charge depends on its basis, and suits only a comparison of the two places.", "clean_core": {"period_ang": 3.81, "in_7.62_ang_of_line": {"rings_of_3_4_5_or_7_atoms": {}, "atoms_without_their_four_usual_neighbours": {}}, "shortest_and_longest_bonds_ang": {"Zn–S": [2.28, 2.53]}, "least_and_greatest_bond_angle_deg": [91, 132]}, "at_the_core": {"ang_from_the_core's_middle": 4.6, "clean_site's_Voronoi_volume_percent_over_the_crystal's": 0.6, "clean_site's_neighbours": {"Zn": 4}, "electron's_potential_energy_at_the_clean_site_over_the_far_atoms'_eV": -0.06, "nearest_atoms": "4 Zn at 2.23–2.30 Å", "ang_off_its_site": 0.07, "host_atoms_that_moved_over_0.3_bonds": 0, "Lowdin_charge_e": -1.46, "moment_added_to_the_cell_muB": 0.0, "charge_correction_eV": 0.09, "atoms": ["P 0.00 0.00 0.00", "Zn -0.18 -2.20 0.27", "Zn -1.11 0.73 -1.82", "Zn 2.17 0.66 -0.20", "Zn -1.07 0.75 1.90", "S -3.36 0.02 -1.47", "S -1.12 3.10 -1.77", "S 3.36 -0.10 1.68", "S 2.23 3.04 -0.05", "S 0.01 -0.05 -3.83", "S -0.01 -0.05 3.84", "S -1.12 3.11 2.09", "S 1.16 -3.32 1.71", "S -2.27 -3.15 0.74", "S 3.36 -0.11 -2.15", "S -3.31 0.04 2.38", "Zn -3.30 -2.28 -1.22"]}, "in_the_perfect_crystal": {"nearest_atoms": "4 Zn at 2.26 Å", "ang_off_its_site": 0.0, "host_atoms_that_moved_over_0.3_bonds": 0, "Lowdin_charge_e": -1.49, "moment_added_to_the_cell_muB": 0.0, "charge_correction_eV": 0.09, "atoms": ["P 0.00 0.00 0.00", "Zn -1.07 0.75 -1.85", "Zn -1.07 0.75 1.85", "Zn 2.13 0.75 0.00", "Zn 0.00 -2.26 0.00", "S -0.01 0.01 -3.83", "S -0.01 0.01 3.83", "S 2.22 3.13 0.00", "S -2.21 -3.14 0.00", "S 3.33 0.01 -1.91", "S 3.33 0.01 1.91", "S -3.32 0.01 1.93", "S -1.11 3.13 1.93", "S -1.11 3.13 -1.93", "S -3.32 0.01 -1.93", "S 1.10 -3.14 -1.91", "S 1.10 -3.14 1.91"]}}, "run_times": ["r²SCAN relaxation of the host alone in the dipole's cell, with a search for lower electronic states, in our DFT code (576 atoms): 40 s on one H100.", "a search of a defect's sites and shapes, with the learned potential PET-MAD, 2 runs (576 atoms): 157 to 380 s each on 16 vCPUs (AMD EPYC).", "r²SCAN relaxation of the defect in the dipole's cell, with a search for lower electronic states, in our DFT code, 33 runs (576 atoms): 38 to 306 s each on one H100.", "relaxations with a learned potential, and not DFT, 9 runs (576 atoms): 4 to 16 s each on one shared H100.", "r²SCAN relaxation of the host after the guest has left, in the dipole's cell, with a search for lower electronic states, in our DFT code, 5 runs (576 atoms): 45 to 61 s each on one H100.", "HSE06 single point of the defect in the dipole's cell, with a search for lower electronic states, in our DFT code, 4 runs (576 atoms): 86 to 107 s each on one H100.", "HSE06 single point of the host alone in the dipole's cell, with a search for lower electronic states, in our DFT code (576 atoms): 89 s on one H100.", "r²SCAN relaxation of carriers that the clean core traps, in the dipole's cell, with a search for lower electronic states, in our DFT code, 2 runs (576 atoms): 45 to 57 s each on one H100.", "dielectric-dependent r²SCAN hybrid single point of the defect in the dipole's cell, with a search for lower electronic states, in our DFT code (576 atoms): 125 s on one H100.", "dielectric-dependent r²SCAN hybrid single point of the host alone in the dipole's cell, with a search for lower electronic states, in our DFT code (576 atoms): 123 s on one H100.", "r²SCAN relaxation of the host alone in the perfect supercell, with a search for lower electronic states, in our DFT code (576 atoms): 36 s on one H100.", "r²SCAN relaxation of the defect in the perfect supercell, with a search for lower electronic states, in our DFT code, 9 runs (576 atoms): 38 to 260 s each on one H100.", "HSE06 single point of the defect in the perfect supercell, with a search for lower electronic states, in our DFT code, 4 runs (576 atoms): 88 to 147 s each on one H100.", "HSE06 single point of the host alone in the perfect supercell, with a search for lower electronic states, in our DFT code (576 atoms): 92 s on one H100.", "dielectric-dependent r²SCAN hybrid single point of the defect in the perfect supercell, with a search for lower electronic states, in our DFT code (576 atoms): 122 s on one H100.", "dielectric-dependent r²SCAN hybrid single point of the host alone in the perfect supercell, with a search for lower electronic states, in our DFT code (576 atoms): 130 s on one H100."]}